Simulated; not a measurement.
{"subject": "A step of wet etching: the Si–H bond of SiH₂F–H, attacked in water by OH⁻, with 3 further water molecules", "context": "The molecule can be a dissolved product of etching. The etchant is met in TMAH, KOH and ammonia baths. Clusters and etchants are crossed systematically, so this needn't be a workable etch, and one step's rate isn't a film's etch rate.", "cluster_smiles": "F[SiH2:1][H:2]", "etchant_smiles": "[OH-:3]", "numbered_atoms": "1 is the centre, 2 leaves it, and 3 or an atom like it attacks. Protons on N, O, S and halogens are free to move, so the names are of the starting forms.", "total_charge": -1, "method": {"search": "A learned potential (OrbMol-v2), with a correction for the solvent that we fitted to DFT, searched at random for the complexes, intermediates and saddles, with protons passing directly or by way of the other molecules. It kept only paths on which the named etchant breaks the named bond, though a water may bind the centre too, and which leave the cluster's other bonds whole. So an attack by another of the molecules, on another bond or on a capping group may be faster. Most of that search ran on a quicker network that we taught to copy the potential, which then refined the lowest. All structures are closed shells, so no path by way of radicals, or of the solid's own electrons and holes, was searched.", "structures_and_vibrations": "B3LYP-D4 in PySCF, in a C-PCM continuum of water with SMD's radii (but at least 2 Å for metals), then converged the lowest candidates, followed each saddle downhill to both its ends by relaxations in short steps, and gave the vibrations, by differences of its forces. Its basis is def2-SVP on H to F, and def2-TZVP on heavier atoms without the main groups' f functions, with diffuse functions on N, chalcogens and halogens. Every structure, vibration and energy here is from DFT or beyond. ", "energies": "Final energies are single points by PySCF, in the def2-TZVPD basis with density fitting, in SMD's continuum of water at 25 °C, with SMD18's radii for Br and I and at least 2 Å for each metal. Elements past Kr have def2's scalar-relativistic core potentials, and there is no other relativity, no spin–orbit coupling and no counterpoise correction. The second continuum is C-PCM, with 1.2 times the van der Waals radii (1.32 Å for H, and at least 2.4 Å for metals) and no surface tensions. The values in a vacuum are on the same structures. There most ions with two or more negative charges don't bind their last electrons, which only the basis holds in. CCSD(T) is a composite estimate of its basis limit in a vacuum, with ωB97M-V's solvation energy added: Hartree–Fock in quadruple zeta, MP2's correlation extrapolated from triple and quadruple zeta (both by PySCF), and Psi4's DLPNO-CCSD(T) less its local MP2 in triple zeta, with its normal cut-offs, but for a tight one on pairs and looser ones on triples. The bases are jun-cc-pV(n+d)Z for H, B to F and Al to Cl, cc-pwCVnZ for the d block, and aug-cc-pwCVnZ less its highest diffuse shell for the heavier p block, with core potentials from Cu on. The d block's outer cores and the heavier p block's d shells are correlated, and other cores are frozen. On 14 small reactions of ours, the local approximation was 0.014 eV (0.6% of their mean size) from canonical CCSD(T) on average, and at most 0.04 eV (3%), and bound every complex a little too weakly.", "charges_and_bond_orders": "Charges, Wiberg's bond orders (both in intrinsic atomic orbitals) and frontier levels are ωB97M-V's in SMD. Atoms are numbered by their lines in that point's own structure, and angles are in degrees.", "free_energies": "A free energy adds to each method's energy the zero-point and thermal terms of a rigid rotor and harmonic oscillator, with Grimme's free-rotor entropy for soft modes, at 1 mol/L. Each state is the lowest arrangement that was found for it, with no symmetry number or entropy of conformers, so values are for one bond. Changes of conformer and of hydrogen bonds, the moves of protons away from an intermediate's centre or within the reactants' and products' complexes, and a metal's uptake of water are all taken to be fast.", "barriers_and_rates": "The barrier is the largest rise in free energy along the path, from the separate reactants, their complex, or any intermediate that is reached before that rise's top. B3LYP-D4, with estimated thermal terms, judges which minima off the path are so reached. But where such a minimum seemed deep enough to raise the barrier, and its way in lay within about 30 kJ/mol of that top, ωB97M-V at 25 °C settles it for all methods. Every method's barrier is along the path that is lowest by ωB97M-V, which needn't be its own lowest. Rates are Eyring's, with no tunnelling or recrossing. The continuum is that of pure water at 25 °C at every temperature, which is a rough stand-in for a hot or concentrated bath, and its own entropy is counted in the energy. Bringing molecules together costs a gas's entropy here, so a barrier from the separate reactants probably grows too fast with temperature, by roughly 15 kJ/mol in 100 K, and these rates give no reliable activation energy."}, "known_errors": "These calculations missed their check against measurements, in every method. On 31 measured rates of molecules in water, ωB97M-V's barriers are 13 kJ/mol (17%) off on average, which is over a hundredfold in rate. It orders 49 of 53 clearly different pairs of molecules' rates rightly, but its differences are about as far off as the measured ones are large. Against 19 etch rates of Si, Ge and their compounds, each taken as one site's barrier, it's 27 kJ/mol (30%) off, and orders only 16 of 21 clear pairs rightly, so it doesn't predict selectivities. Its 22 activation energies are 30 kJ/mol (51%) too low on average. No molecule tested an oxidation, fluoride's attack on Si, or any bond of Si or Ge but Si–O, and nothing tested HfO₂, ZrO₂, a low-k film or any III–V compound but AlN. For Si–Si and Si–H bonds, ωB97M-V's barriers are 4 kJ/mol (5%) off on average against five etch rates of silicon, in baths with no oxidant. Water's own path also runs in such a bath, so a barrier above water's doesn't mean that this etchant slows the step. In our own tests, three new searches in place of the one, with an earlier and less thorough way of following them up, moved 102 barriers by 4 kJ/mol (6%) on average, 13 of them by over 10, and by at most 26. Converging and vibrating the structures again in a triple-zeta basis on every atom moved 21 smaller cases' barriers by 1.2 kJ/mol (1.4%) on average, and by at most 4. The forces leave out the grid's response. Adding it, on a finer grid, moved 34 structures' free energies by 0.3 kJ/mol on average (0.4% of a typical barrier), and by at most 3.", "separate_reactants": {"about": "The zero of every level is the cluster alone at 1 mol/L, and the etchant together with its waters at 1 mol/L, each in the continuum.", "cluster": {"centre": "Si2", "centre's_charge": 1.12, "centre's_neighbours": [{"atoms": "Si2–H3", "group": "H, which leaves", "length_ang": 1.477, "bond_order": 0.92, "charge": -0.17}, {"atoms": "Si2–F1", "group": "F", "length_ang": 1.632, "bond_order": 0.61, "charge": -0.6, "hydrogen_bonds_accepted": 0, "angle_from_the_leaving_atom": 107}, {"atoms": "Si2–H4", "group": "H", "length_ang": 1.477, "bond_order": 0.92, "charge": -0.17, "angle_from_the_leaving_atom": 112}, {"atoms": "Si2–H5", "group": "H", "length_ang": 1.477, "bond_order": 0.92, "charge": -0.17, "angle_from_the_leaving_atom": 112}], "highest_filled_eV": -11.943, "lowest_empty_eV": 1.063}, "etchant_with_its_waters": {"molecules": "OH⁻ + 3 H₂O", "highest_filled_eV": -9.85}}, "mechanism": "associative: the centre takes a new group, and the bond breaks afterwards", "lowest_path_found": [{"point": "the reactants' complex", "molecules": "SiH₃F + OH⁻ + 3 H₂O", "free_energy_at_25_C_kJ_per_mol": {"ωB97M-V": 32.8, "PBE0-D3(BJ)": 33.1, "r²SCAN-D4": 31.3, "LC-ωPBE-D3(BJ)": 35.0, "CCSD(T)": 33.7, "ωB97M-V in C-PCM": 38.0}, "energy_without_thermal_terms_by_ωB97M-V_kJ_per_mol": -15.0, "centre": "Si2", "centre's_charge": 1.09, "centre's_neighbours": [{"atoms": "Si2–H3", "group": "H, which leaves", "length_ang": 1.476, "bond_order": 0.93, "charge": -0.17}, {"atoms": "Si2–F1", "group": "F", "length_ang": 1.636, "bond_order": 0.6, "charge": -0.59, "hydrogen_bonds_accepted": 1, "angle_from_the_leaving_atom": 107}, {"atoms": "Si2–H8", "group": "H", "length_ang": 1.479, "bond_order": 0.92, "charge": -0.17, "angle_from_the_leaving_atom": 111}, {"atoms": "Si2–H9", "group": "H", "length_ang": 1.474, "bond_order": 0.92, "charge": -0.17, "angle_from_the_leaving_atom": 113}]}, {"point": "held point 1", "what": "No lower saddle was found for this part, in which Si2–O5 forms and H15 moves from O5 to O7. In its place this is the structure relaxed with Si2–O5 held apart, from which DFT falls to the bonded side when it's let go.", "force_left_on_that_bond_eV_per_ang": 0.11, "free_energy_at_25_C_kJ_per_mol": {"ωB97M-V": 29.7, "PBE0-D3(BJ)": 30.0, "r²SCAN-D4": 28.9, "LC-ωPBE-D3(BJ)": 30.9, "CCSD(T)": 31.4, "ωB97M-V in C-PCM": 33.3}, "energy_without_thermal_terms_by_ωB97M-V_kJ_per_mol": -16.8, "note": "By ωB97M-V, with the thermal terms, it lies under a neighbouring minimum, and so is no barrier from that side.", "centre": "Si2", "centre's_charge": 1.09, "centre's_neighbours": [{"atoms": "Si2–H3", "group": "H, which leaves", "length_ang": 1.477, "bond_order": 0.92, "charge": -0.17}, {"atoms": "Si2–F1", "group": "F", "length_ang": 1.637, "bond_order": 0.6, "charge": -0.6, "hydrogen_bonds_accepted": 0, "angle_from_the_leaving_atom": 106}, {"atoms": "Si2–O5", "group": "OH₂", "length_ang": 3.366, "bond_order": 0.04, "charge": -0.88, "hydrogen_bonds_accepted": 0, "angle_from_the_leaving_atom": 75}, {"atoms": "Si2–H8", "group": "H", "length_ang": 1.475, "bond_order": 0.92, "charge": -0.17, "angle_from_the_leaving_atom": 112}, {"atoms": "Si2–H9", "group": "H", "length_ang": 1.475, "bond_order": 0.92, "charge": -0.17, "angle_from_the_leaving_atom": 112}]}, {"point": "intermediate 1", "what": "an adduct", "molecules": "SiH₄OF⁻ + 3 H₂O", "free_energy_at_25_C_kJ_per_mol": {"ωB97M-V": -21.5, "PBE0-D3(BJ)": -18.2, "r²SCAN-D4": -18.2, "LC-ωPBE-D3(BJ)": -18.6, "CCSD(T)": -17.7, "ωB97M-V in C-PCM": -29.2}, "energy_without_thermal_terms_by_ωB97M-V_kJ_per_mol": -87.7, "centre": "Si2", "centre's_charge": 1.07, "centre's_neighbours": [{"atoms": "Si2–H3", "group": "H, which leaves", "length_ang": 1.493, "bond_order": 0.89, "charge": -0.23}, {"atoms": "Si2–F1", "group": "F", "length_ang": 1.781, "bond_order": 0.41, "charge": -0.71, "hydrogen_bonds_accepted": 0, "angle_from_the_leaving_atom": 90}, {"atoms": "Si2–O5", "group": "OH", "length_ang": 1.85, "bond_order": 0.47, "charge": -0.87, "hydrogen_bonds_accepted": 2, "angle_from_the_leaving_atom": 92}, {"atoms": "Si2–H8", "group": "H", "length_ang": 1.493, "bond_order": 0.89, "charge": -0.23, "angle_from_the_leaving_atom": 118}, {"atoms": "Si2–H9", "group": "H", "length_ang": 1.489, "bond_order": 0.89, "charge": -0.23, "angle_from_the_leaving_atom": 121}]}, {"point": "saddle 1", "what": "Between the two ends of its descents, Si2–H3 breaks, H11 moves from O5 to O6 and H14 moves from O6 to H3.", "unstable_mode_per_cm": "920i", "that_mode_mostly_changes": ["O6–H14", "H3–H14"], "free_energy_at_25_C_kJ_per_mol": {"ωB97M-V": 37.5, "PBE0-D3(BJ)": 30.2, "r²SCAN-D4": 18.5, "LC-ωPBE-D3(BJ)": 41.3, "CCSD(T)": 44.0, "ωB97M-V in C-PCM": 28.6}, "energy_without_thermal_terms_by_ωB97M-V_kJ_per_mol": -19.7, "centre": "Si2", "centre's_charge": 1.32, "centre's_neighbours": [{"atoms": "Si2–H3", "group": "H₂, which leaves", "length_ang": 1.96, "bond_order": 0.28, "charge": -0.29}, {"atoms": "Si2–F1", "group": "F", "length_ang": 1.679, "bond_order": 0.51, "charge": -0.65, "hydrogen_bonds_accepted": 0, "angle_from_the_leaving_atom": 176}, {"atoms": "Si2–O5", "group": "OH", "length_ang": 1.661, "bond_order": 0.74, "charge": -0.92, "hydrogen_bonds_accepted": 1, "angle_from_the_leaving_atom": 88}, {"atoms": "Si2–H8", "group": "H", "length_ang": 1.478, "bond_order": 0.86, "charge": -0.21, "angle_from_the_leaving_atom": 80}, {"atoms": "Si2–H9", "group": "H", "length_ang": 1.478, "bond_order": 0.86, "charge": -0.22, "angle_from_the_leaving_atom": 81}], "other_changing_bonds": [{"atoms": "H3–H14", "length_ang": 0.976, "bond_order": 0.48}, {"atoms": "O6–H14", "length_ang": 1.287, "bond_order": 0.37}]}, {"point": "the products' complex", "molecules": "SiH₂OF⁻ + H₂ + 3 H₂O", "free_energy_at_25_C_kJ_per_mol": {"ωB97M-V": -101.6, "PBE0-D3(BJ)": -93.4, "r²SCAN-D4": -106.3, "LC-ωPBE-D3(BJ)": -93.7, "CCSD(T)": -103.6, "ωB97M-V in C-PCM": -109.2}, "energy_without_thermal_terms_by_ωB97M-V_kJ_per_mol": -137.0, "centre": "Si2", "centre's_charge": 1.41, "centre's_neighbours": [{"atoms": "Si2–H3", "group": "H₂, which leaves", "length_ang": 3.739, "bond_order": 0, "charge": 0.0}, {"atoms": "Si2–F1", "group": "F", "length_ang": 1.65, "bond_order": 0.56, "charge": -0.62, "hydrogen_bonds_accepted": 0}, {"atoms": "Si2–O4", "group": "O", "length_ang": 1.583, "bond_order": 1.01, "charge": -1.08, "hydrogen_bonds_accepted": 2}, {"atoms": "Si2–H8", "group": "H", "length_ang": 1.488, "bond_order": 0.84, "charge": -0.24}, {"atoms": "Si2–H9", "group": "H", "length_ang": 1.489, "bond_order": 0.85, "charge": -0.24}], "imaginary_modes_counted_as_real_per_cm": ["40i"]}], "barrier": {"at_25_C_kJ_per_mol": {"ωB97M-V": 59.0, "PBE0-D3(BJ)": 48.5, "r²SCAN-D4": 36.7, "LC-ωPBE-D3(BJ)": 59.9, "CCSD(T)": 61.7, "ωB97M-V in C-PCM": 57.8}, "range_over_the_methods_kJ_per_mol": 25.0, "that_range_as_percent_of_ωB97M-V's_barrier": 42, "by_ωB97M-V_it_runs": "from intermediate 1 to saddle 1", "its_parts_by_ωB97M-V_kJ_per_mol": {"energy_in_a_vacuum": 52.5, "the_continuum": 15.5, "zero_point_energy": -12.6, "thermal_enthalpy": -3.2, "minus_T_times_entropy": 6.9}, "the_same_rise_by_the_structures'_B3LYP-D4_kJ_per_mol": 56.8}, "rates": [{"celsius": 25, "barrier_by_ωB97M-V_kJ_per_mol": 59.0, "log10_of_the_rate_per_second_with_1_mol_per_L_of_etchant": {"ωB97M-V": 2.5, "PBE0-D3(BJ)": 4.3, "r²SCAN-D4": 6.4, "LC-ωPBE-D3(BJ)": 2.3, "CCSD(T)": 2.0, "ωB97M-V in C-PCM": 2.7}, "log10_of_the_dilute_rate_constant_from_the_separate_reactants_by_ωB97M-V_L_per_mol_s": 6.2}, {"celsius": 80, "barrier_by_ωB97M-V_kJ_per_mol": 60.2, "log10_of_the_rate_per_second_with_1_mol_per_L_of_etchant": {"ωB97M-V": 4.0, "PBE0-D3(BJ)": 5.5, "r²SCAN-D4": 7.1, "LC-ωPBE-D3(BJ)": 3.8, "CCSD(T)": 3.6, "ωB97M-V in C-PCM": 4.1}}], "net_reaction": {"about": "That bond's reaction with the neutral reagent, between separate molecules in the continuum with no explicit water, each at 1 mol/L but for water, which is pure. Against eight measured equilibria, ωB97M-V's net reactions are 28 kJ/mol (109%) too favourable for the four in which HF replaces a borate's OH, and 6 (47%) off on average for the rest.", "smiles": "F[SiH3] + O >> O[SiH2]F + [H][H]", "free_energy_at_25_C_kJ_per_mol": {"ωB97M-V": -85.7, "PBE0-D3(BJ)": -78.7, "r²SCAN-D4": -91.1, "LC-ωPBE-D3(BJ)": -81.3, "CCSD(T)": -84.7, "ωB97M-V in C-PCM": -93.3}, "energy_without_thermal_terms_by_ωB97M-V_kJ_per_mol": -73.6}, "other_saddles_or_held_points": {"about": "These are the structures' own B3LYP-D4 energies, with no thermal terms, above the reactants' complex. None is on the paths above.", "list": [{"between": ["intermediate 1", "an adduct"], "is_a_saddle": true, "energy_kJ_per_mol": -17.3, "changing_bonds_ang": ["O–H 1.26", "O–H 1.03", "O–H 1.54", "O–H 1.18"]}, {"between": ["the reactants' complex", "an adduct"], "is_a_saddle": false, "energy_kJ_per_mol": -0.4, "changing_bonds_ang": ["Si–O 3.37"]}, {"between": ["intermediate 1", "an intermediate with the bond broken and a new group on the centre"], "is_a_saddle": false, "energy_kJ_per_mol": 6.3, "changing_bonds_ang": ["Si–H 3.02"]}]}, "starts_in_the_search": 8995, "series": ["Si–H, with H or F on the centre, in which what changes is the number of F groups on the centre", "SiH₂F–H with each etchant"], "structures_ang": {"the separate cluster": ["F 0.421 0.826 1.262", "Si -0.018 -0.035 -0.053", "H 1.134 -0.027 -0.979", "H -0.341 -1.401 0.409", "H -1.196 0.637 -0.639"], "the reactants' complex": ["F -0.251 2.158 0.594", "Si -0.806 1.978 -0.934", "H -2.280 1.957 -0.870", "O 0.848 -2.106 -1.862", "O -1.828 -0.668 1.027", "O 2.055 0.393 1.395", "O 0.567 -1.637 0.688", "H -0.316 3.153 -1.686", "H -0.247 0.725 -1.473", "H 0.741 -1.936 -0.863", "H 0.717 -2.423 1.233", "H -0.892 -1.054 0.922", "H 0.486 -1.313 -2.283", "H 1.443 1.140 1.305", "H -1.730 0.048 1.670", "H 1.494 -0.414 1.137"], "held point 1": ["F -0.610 3.296 -1.345", "Si -1.011 1.910 -0.572", "H -2.483 1.809 -0.641", "O 0.744 -2.012 -1.731", "O -1.790 -0.935 1.049", "O 2.367 0.687 0.927", "O 0.766 -1.364 0.804", "H -0.343 0.818 -1.305", "H -0.523 2.050 0.813", "H 0.764 -1.775 -0.743", "H 1.060 -2.098 1.361", "H -2.178 -1.289 0.237", "H 0.398 -1.217 -2.162", "H 1.890 1.359 1.435", "H -0.791 -1.123 0.964", "H 1.741 -0.117 0.909"], "intermediate 1": ["F -1.555 2.151 -2.668", "Si -1.077 0.767 -1.655", "H -2.512 0.514 -1.333", "O 2.123 -0.844 -0.214", "O -0.531 -0.606 -0.541", "O 1.831 -0.011 2.462", "O -0.956 -0.014 2.044", "H -0.491 0.093 -2.851", "H -0.249 1.677 -0.815", "H 2.535 -0.187 -0.795", "H -0.851 -0.276 1.086", "H -0.908 -1.466 -0.782", "H 1.143 -0.762 -0.386", "H 0.849 0.008 2.441", "H -1.412 -0.761 2.461", "H 2.060 -0.285 1.546"], "saddle 1": ["F -2.811 1.470 -1.314", "Si -1.879 0.087 -1.122", "H -0.841 -1.571 -1.002", "O 1.061 2.312 0.195", "O -1.186 0.545 0.317", "O 0.516 -1.412 0.793", "O 2.709 0.090 0.720", "H -2.983 -0.894 -1.088", "H -1.077 0.216 -2.356", "H 1.712 1.598 0.382", "H -0.564 -0.133 0.705", "H 0.205 1.839 0.215", "H 0.326 -2.150 1.392", "H -0.226 -1.586 -0.244", "H 3.103 0.125 1.604", "H 1.934 -0.538 0.805"], "the products' complex": ["F -1.147 2.693 1.388", "Si -0.661 2.015 -0.036", "H 1.837 1.870 2.741", "O -0.528 0.441 0.079", "O 0.451 -2.876 -1.383", "O -1.897 -1.320 -1.308", "O 1.733 -0.889 0.147", "H 0.617 2.720 -0.321", "H -1.711 2.466 -0.991", "H 1.977 1.372 2.183", "H 0.995 -2.260 -0.842", "H -0.424 -2.429 -1.405", "H -2.582 -1.683 -0.727", "H -1.428 -0.618 -0.757", "H 1.881 -1.159 1.065", "H 0.885 -0.342 0.168"]}, "run_times": ["search by a learned potential (OrbMol-v2) plus a model of solvation, 2 runs (11 to 16 atoms): 298 to 874 s each on 16 vCPUs (AMD EPYC, Intel Xeon).", "convergence of saddles, with the descents to their ends, by B3LYP-D4 in C-PCM water, in PySCF, 6 runs (16 atoms): 238 to 619 s each on 4 vCPUs (AMD EPYC, Intel Xeon).", "relaxation of the lowest candidates by B3LYP-D4 in C-PCM water, in PySCF, 8 runs (2 to 16 atoms): 12 to 280 s each on 4 vCPUs (AMD EPYC, Intel Xeon).", "vibrations by B3LYP-D4 in C-PCM water, in PySCF, 5 runs (16 atoms): 104 to 165 s each on 16 vCPUs (AMD EPYC).", "search by a learned potential (OrbMol-v2) plus a model of solvation, 4 runs (2 to 6 atoms): 10 to 99 s each on 4 vCPUs (AMD EPYC).", "vibrations by B3LYP-D4 in C-PCM water, in PySCF, 5 runs (2 to 11 atoms): 4 to 101 s each on 4 vCPUs (AMD EPYC).", "def2-TZVPD single points in PySCF, in four functionals in SMD water, and in ωB97M-V also in C-PCM and a vacuum, 10 runs (2 to 16 atoms): 5 to 183 s each on 4 vCPUs (AMD EPYC)."]}